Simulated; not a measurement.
{"formula": "AgGaGeS4", "space_group": "I-4", "property": "point defect", "of": {"defect": "Ge vacancy"}, "method": {"name": "r²SCAN supercell at one k-point, searched from several starting structures in PBEsol, corrected for its size, and set against HSE06's band edges", "program": "VASP 6.6.1, with our DFT code for the band edges and the permittivity, and pydefect 0.10.1 for the correction"}, "notes": ["Charges from +2 to −4 were calculated, in a supercell of 56 atoms whose images lie 11.5 Å apart. There, at one mean-value k-point, away from Γ, VASP relaxed 44 defect structures with PBEsol, and then, with r²SCAN, the best at each charge that the defect held. A relaxation stops, often at its first step in the second functional, once it is predicted to gain under 4 meV more in the first or 8 meV in the second, and that gain is counted. One that runs out of steps may have up to 50 meV left. The size correction (after Kumagai and Oba) uses a static permittivity of 8.4 to 8.8 by axis.", "At a charge of −2 or above, the vacancy's holes can bond the anions around it in many ways. So further starting structures brought those anions together, or moved one towards the empty site. The most promising new structures, if any, were also relaxed in r²SCAN, and count where it finds them clearly lower. A still lower one isn't ruled out.", "The remaining notes are on the crystal's structure and ground state.", "r²SCAN puts Cu's and Ag's filled d levels too high, so such a compound's gap is typically 0.6 to 1.1 eV too narrow, and can close."], "caution": "Some of these results are doubtful; see the notes after them.", "structure": {"cell": {"a": 5.737, "c": 9.675}, "sites": [["Ag", "2a", 0, 0, 0], ["Ga", "2b", 0, 0, 0.5], ["Ge", "2c", 0, 0.5, 0.25], ["S", "8g", 0.2187, 0.2435, 0.3646]], "relaxed_in": "r²SCAN", "starting_structure": "a calculated one from the Alexandria database"}, "values": {"host_band_gap_eV": 3.07, "stable_charges": null, "transition_levels": [{"charges": "+2/0", "above_valence_band_eV": 0.67, "below_conduction_band_eV": 2.4}, {"charges": "0/-2", "above_valence_band_eV": null, "below_conduction_band_eV": null}, {"charges": "-2/-3", "above_valence_band_eV": null, "below_conduction_band_eV": null}, {"charges": "-3/-4", "above_valence_band_eV": 2.62, "below_conduction_band_eV": 0.45}], "formation_energy_with_fermi_level_at_valence_band_top_eV": {"+2": 0.75, "+1": 1.52, "0": 2.1, "-1": 4.33, "-2": null, "-3": 7.98, "-4": 10.6}, "formation_energy_with_fermi_level_in_mid_gap_eV": null, "growth_for_these_energies": {"favours_the_defect": "most", "chemical_potentials_from_elements_at_0_K_eV": {"Ge": -1.21}, "in_equilibrium_with": ["elemental S", "solid AgGaS₂ from the Materials Project"]}, "opposite_growth": {"chemical_potentials_from_elements_at_0_K_eV": {"Ge": 0.0}, "in_equilibrium_with": ["elemental Ge"], "adds_to_formation_energy_eV": 1.21}, "unpaired_electrons": {"+2": 0, "0": 0, "-2": 0, "-3": 1, "-4": 0}}, "ground_state": {"method": "r²SCAN", "program": "our DFT code", "energy_above_hull_meV_per_atom": 0, "magnetic_order": "none"}, "notes_on_the_results": {"notes": ["Aligned by the mean electrostatic potential, HSE06's valence-band top lies 0.52 eV below r²SCAN's, and its conduction-band bottom 0.22 eV above r²SCAN's, whose gap is 2.33 eV with the supercell's settings. Unless it is said below, a deep level stays put while those edges move, so its depth changes by that edge's shift.", "The level (+2/0) takes more than one electron at once, but there the charge +1 lies 0.10 eV higher, so near that a negative U isn't shown.", "At a charge of −4, one Ag atom nearby moves 2.8 Å towards the site, and then has 3 S at 2.44 to 2.57 Å and 2 Ag at 2.92 to 2.95 Å, while 2 other Ag atoms move 1.6 to 1.7 Å towards the site. At a charge of −3, with one unpaired electron and 66% of the atoms' spin on one Ag and three S, one Ag atom nearby moves 3.1 Å, into the empty site, and then has 3 S at 2.41 to 2.55 Å and 1 Ag at 2.78 Å. At a charge of 0, one S atom nearby moves 1.0 Å, and then has 1 S at 2.09 Å, 1 Ga at 2.33 Å and 1 Ag at 2.55 Å, while 3 other S atoms move 0.9 to 1.0 Å, and 4 atoms have between them formed 2 S–S bonds of 2.09 Å. At a charge of +2, one S atom nearby moves 2.2 Å, into the empty site, and then has 3 S at 2.07 to 2.10 Å.", "The following capture's numbers are only for information, and aren't settled, since the energy of one of its two charges isn't. At a charge of −3 the defect can capture a hole from the valence-band top, which frees 1.83 eV. The atoms then move, by 2.7 amu^½ Å in mass-weighted distance, and give 0.22 eV to phonons, so the emission peaks at 1.61 eV. Of that relaxation, 0.12 eV is the correction for the cell's size, mostly for the ions' polarisation beyond it. The motion and its forces are only those within the cell. By the forces that set off that motion, the phonons' mean energy is 28 meV, and so the Huang–Rhys factor is 7.9. That makes the band 0.18 eV wide at half its height in the cold, and 0.26 eV at 300 K. The two states' parabolas cross 2.9 eV up, which is the classical barrier to capture without light. Any error in HSE06's gap passes into these energies. This capture is at the level (−2/−3), 1.83 eV above the valence-band top and 1.24 eV below the conduction-band bottom. That isn't among the levels above, since the state at a charge of −2 misses being stable by 0.13 eV where it comes nearest. In that state, one Ag atom nearby moves 3.2 Å, into the empty site, and then has 3 S at 2.38 to 2.49 Å and 1 Ag at 2.70 Å.", "The closed shell at a charge of −2 came out unstable beside a stable open one, from whose structure it wasn't started. So a lower form or spin of it may have been missed, and its energy and levels aren't settled. That charge may be the lowest in mid-gap, so the energy there isn't settled. With the Fermi level at the conduction-band bottom, Ga on Ge's site and a distant vacancy of Ga together cost 1.3 eV less, so there this vacancy may turn into such a pair.", "These numbers aren't settled, and are only for information. The charges that came out stable are +2, 0, −3 and −4. With the Fermi level at the valence-band top, the formation energy came out at 6.15 eV at a charge of −2. Counted from the valence-band top, the runs put the level (0/−3) at 1.96 eV. In mid-gap the formation energy came out at 2.10 eV.", "With the Fermi level less than 0.42 eV below the conduction-band bottom its energy is below zero, so it would form until it had pushed the Fermi level back.", "The size correction reaches 3.5 eV, so the energy at a charge of −3 and −4 is less sure. At a charge of −3 it has in effect become Ag on Ge's site beside a vacancy of Ag. At a charge of +2 it has in effect become S on Ge's site beside a vacancy of S. No barrier to that change was calculated, so a plain vacancy may persist, with other levels. Only the nearest neighbours are listed, so longer bonds may be left out. HSE06 often makes so wide a gap too narrow, by a few tenths of an eV or, in the widest, by over 2 eV, so levels may lie further from one edge or both than is given, and one just inside the true gap may be missed. The edges' error also passes into the formation energies of charged states, and of those with a shallow or localised carrier.", "The remaining notes are on the crystal's structure and ground state.", "Learned potentials relaxed some other structures of this formula and put them higher, and DFT didn't calculate them, so one may still be lower."], "on_the_method": {"known_error": "This sort of defect wasn't checked systematically, but donors' levels deeper than 0.1 eV were 0.4 eV from measured ones on average, and anion vacancies' 0.6 eV; formation energies were 0.5 eV off for Schottky and Frenkel pairs, nearly all in halides, and a like calculation of neutral oxygen vacancies was 0.8 eV off."}}, "run_times": {"this_property": ["Our DFT code, r²SCAN single point (7 atoms, 4×4×4 k-mesh): 5 s on 4 vCPUs (AMD EPYC).", "Our DFT code, HSE06 single point with band energies (7 atoms, 4×4×4 k-mesh, bands at 3 k-points): 47 s on 16 vCPUs (AMD EPYC).", "Our DFT code, r²SCAN single point with band energies (7 atoms, 5×5×5 k-mesh, bands at 4 k-points): 8 s on 4 vCPUs (AMD EPYC).", "Our DFT code, r²SCAN DFPT Γ-point phonons, permittivity and Born charges with their ground state (7 atoms, 5×5×5 k-mesh, further k-points of its own for the field's response): 24 s on 16 vCPUs (AMD EPYC).", "pydefect, finite-size charge corrections, 53 runs: 2 to 6 s each on 4 vCPUs, summing to 2.5 min.", "Its runs, timed or not, include those on the perfect crystal, and any on an element, but not those behind its hull of competing phases."]}}